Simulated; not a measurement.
{"formula": "CuSc5S4", "space_group": "C2/m", "property": "band gap", "method": {"name": "HSE06, without phonons or spin–orbit coupling", "program": "dft", "known_error": "In our tests HSE06 closed several narrow gaps, of up to 0.3 eV, and an optical one of 0.75 eV. A zero can also be false where the real crystal has a lower symmetry."}, "notes": ["The calculation keeps the crystal's symmetry, so it could miss a gap that needs orbitals or charges to order, or atoms to pair."], "values": {"band_gap_eV": 0.0}, "structure": {"cell": {"a": 12.403, "b": 3.642, "c": 9.163, "beta": 120.2}, "sites": [["Cu", "2a", 0, 0, 0], ["Sc", "2c", 0, 0, 0.5], ["Sc", "4i", 0.1961, 0, 0.2944], ["Sc", "4i", 0.4, 0, 0.1016], ["S", "4i", 0.1987, 0, 0.7983], ["S", "4i", 0.3971, 0, 0.5934]], "relaxed_in": "r²SCAN", "starting_structure": "a calculated one from the Alexandria database"}, "ground_state": {"method": "r²SCAN", "program": "dft", "energy_above_hull_meV_per_atom": 37, "band_gap_eV": 0.0, "magnetic_order": "none"}, "run_times": {"this_property": ["HSE06 single point with band energies (10 atoms, 108 k-points, bands at 12 k-points): 38 s on 16 vCPUs (AMD EPYC).", "HSE06 single point (10 atoms, 108 k-points): 22 s on 16 vCPUs (AMD EPYC).", "Together these used 16 vCPU-minutes."]}}